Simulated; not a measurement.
{"material": "amorphous SiO₂/largely crystalline HfO₂ with an oxide layer of Nb, at 10.9×10¹⁴ cations/cm²", "family": "thinner and thicker dipole layers between amorphous silica and largely crystalline hafnia", "design": {"dopant": "Nb", "codopant": null, "share": 50, "cations": 12}, "added_cations_1e14_per_cm2": {"Nb": 10.88}, "method": "Learned potentials made this structure. NEP89 quenched the two films, and PET-MAD relaxed them, and then, with every mass set to 25 u, melted the middle of the stack at 5000 K, held it at 3200 K for 4.5 ps, cooled it to 1400 K in 9 ps and then to 100 K, and relaxed it. r²SCAN at 500 eV (PAW, Γ point, dipole correction) then relaxed it for up to 12 steps, towards 0.12 eV/Å. Atoms tagged 0 stayed where the potentials put them, and those tagged 2 moved as one body. The undoped stacks' and crystalline oxides' values were calculated beforehand in the DFT code, with the same PAW files. A threshold shift is the vacuum step of a blank, which is the same stack with a layer of HfO₂, less this stack's. The blank's layer has as many cations as this one. What HSE06 adds to the blank is taken from a blank with eight. No cell was tested for whether bonds still join the silica to the hafnia.", "check_against_measurements": "At this dose the method failed its check. With La, Al and Y, mean shifts from the blank were 0.37 V off, where predicting no shift gives 0.29, though the three came out in the measured order. From the stack with no layer, which wasn't the check's zero, they were 0.20 V off. The measured values were interpolated or scaled from other doses, and the other elements and quantities are unchecked at this one. No measured shift was compared for Nb.", "limits": "There is no silicon channel, gate metal or fixed charge, and the layer was put at the interface by hand. The potentials have no explicit long-range electrostatics. PET-MAD's energies favour large dipoles more than r²SCAN's do, so it probably exaggerates differences between layers. The slab's free faces can set its gap. The melt's height is fixed by an assumed volume for each oxide, which the added thickness mostly repeats.", "note": "This is one small glass. Its step scatters from glass to glass by 0.6 to 1.2 V, depending on the layer, so only the mean of many is a prediction. A state's shares are as the DFT code divides it among the atoms, and another division would give other shares.", "zero_of_the_shifts": "The blank only adds HfO₂ to HfO₂, which should shift nothing, yet its vacuum step lies 0.41 ± 0.05 V from that of the stack with no layer, for an unknown cause. So the zero of these shifts is unsure by about that much, and those from the blank were mostly more negative than the measured ones.", "threshold_shift_of_all_cells_V": {"mean": -0.447, "standard_error": 0.063, "cells": 127, "mean_from_the_stack_with_no_layer": -0.03}, "r2SCAN": {"vacuum_step_hafnia_less_silica_eV": -0.433, "slab_gap_eV": 2.149, "highest_filled_state_shares": {"Si": 0.0, "O": 0.94, "Hf": 0.06, "Nb": 0.0}, "lowest_empty_state_shares": {"Si": 0.01, "O": 0.32, "Hf": 0.0, "Nb": 0.66}, "threshold_shift_V": -0.209, "largest_force_left_eV_per_angstrom": 0.12, "dopants": {"Nb": {"effective_coordination_number": 4.82, "oxygen_bond_angstrom": 1.926, "share_of_its_oxygens_on_Si": 0.14, "share_of_its_oxygens_on_Hf": 0.48}}, "Si_O_Si_bridges": 44, "oxygens_on_one_Si": 8, "O_O_bonds": 0}, "structure_from_the_learned_potentials": {"cell_angstrom": [10.5, 10.5, 32.0], "elements": "Si Si O O Si O Si O Si Si O O O O O O Si O O Si O O Si O O O O O Si O O O O Si O O Si Si O O Si O Si Si O O Si Si O O O O O O Si O O O O O O O Si O O Si O Si Si O O Si O O O O O O Hf O Hf O O O Hf O O O O O O O Hf O O Hf O O O Hf O Hf Hf Hf Hf O Hf O Hf Hf O Hf O O O O O Hf O O Hf Hf O O Hf Hf O O O O O O O O O Hf Hf O O O Hf O Hf Hf O O O O Nb O O Nb O Nb O O O O O Nb O O Nb O O Nb Nb O Nb O O O Nb O O O O Nb O O O O Nb Nb O O", "tags": "010100001110000111011110010011111110011000011100010101100011100111101110222111122111211111221222111121221221211221212112212121111211122211211112111111111111111111111111111111111111111111", "positions_angstrom": [[4.026, 0.804, 6.317], [10.362, 4.061, 11.388], [7.85, 9.579, 5.471], [7.958, 6.534, 9.944], [6.425, 9.243, 6.229], [7.815, 1.216, 8.685], [9.622, 6.257, 6.146], [5.628, 2.714, 8.964], [4.642, 8.089, 11.825], [2.584, 2.636, 10.911], [2.238, 5.876, 12.08], [0.784, 2.546, 5.626], [5.471, 4.987, 5.677], [0.204, 5.222, 5.446], [9.85, 6.064, 7.765], [6.13, 7.81, 11.273], [7.141, 2.485, 9.422], [1.904, 9.892, 9.682], [6.724, 6.075, 7.738], [7.097, 5.43, 9.159], [10.277, 4.415, 9.825], [3.595, 3.806, 10.43], [9.056, 6.42, 12.994], [9.876, 7.841, 5.799], [8.093, 5.905, 5.637], [10.139, 1.808, 16.673], [2.8, 4.302, 5.565], [1.184, 4.244, 7.639], [7.676, 7.89, 10.811], [7.009, 2.083, 10.981], [1.603, 6.19, 9.411], [2.146, 1.934, 9.525], [1.856, 4.114, 14.272], [4.692, 4.016, 9.269], [5.666, 5.159, 9.891], [3.598, 0.368, 7.85], [8.024, 10.09, 8.594], [2.079, 6.909, 10.785], [1.95, 9.393, 15.448], [4.524, 2.376, 6.161], [1.084, 0.961, 5.929], [5.212, 10.276, 5.845], [9.383, 9.387, 6.041], [10.003, 0.362, 12.927], [8.634, 7.707, 12.102], [4.661, 9.7, 12.068], [1.238, 4.073, 6.027], [2.177, 0.593, 8.639], [4.113, 4.438, 7.818], [3.836, 0.422, 14.26], [6.049, 7.687, 5.83], [3.536, 7.629, 10.692], [2.629, 0.649, 5.449], [8.064, 9.272, 10.017], [7.923, 2.179, 12.283], [6.734, 9.429, 7.831], [9.28, 9.691, 7.646], [1.032, 0.646, 7.517], [7.819, 3.945, 9.102], [1.285, 3.309, 11.612], [0.932, 8.012, 11.141], [10.432, 10.447, 5.348], [4.257, 4.004, 6.26], [8.439, 0.782, 12.859], [9.192, 3.063, 11.854], [1.234, 9.608, 11.128], [10.493, 0.13, 11.375], [0.467, 5.274, 8.659], [3.545, 0.202, 12.712], [4.668, 1.324, 16.715], [2.179, 9.873, 12.415], [6.55, 6.152, 6.144], [5.48, 9.877, 25.84], [7.945, 8.458, 24.498], [2.93, 10.001, 25.954], [9.104, 1.48, 19.987], [2.805, 10.276, 17.958], [0.135, 1.247, 23.91], [8.024, 3.281, 20.673], [10.453, 10.029, 25.996], [9.781, 1.454, 25.644], [9.29, 4.976, 20.51], [0.213, 8.325, 23.948], [9.326, 2.935, 22.14], [9.548, 4.792, 25.511], [2.042, 4.815, 20.742], [3.996, 3.168, 21.638], [9.534, 7.722, 19.721], [0.535, 3.068, 20.142], [0.249, 4.837, 23.843], [3.041, 6.658, 25.881], [7.97, 4.606, 24.327], [5.235, 1.544, 21.78], [0.545, 3.117, 25.79], [8.414, 6.484, 25.971], [6.701, 10.062, 24.27], [1.459, 2.852, 22.318], [5.36, 6.434, 17.781], [5.371, 5.036, 23.868], [2.736, 6.687, 20.494], [5.509, 1.402, 24.035], [5.309, 8.382, 21.692], [4.184, 8.341, 25.392], [1.874, 3.113, 24.264], [7.728, 10.261, 20.408], [2.697, 8.368, 23.978], [1.586, 10.064, 24.347], [7.088, 4.472, 15.972], [4.236, 1.154, 25.644], [0.101, 1.32, 21.656], [8.793, 6.078, 17.477], [9.607, 8.133, 25.548], [0.354, 6.544, 25.852], [1.3, 6.648, 22.112], [2.775, 4.906, 24.037], [4.597, 8.972, 16.575], [5.762, 1.845, 26.652], [0.289, 8.333, 15.12], [9.334, 10.029, 21.584], [8.632, 3.064, 26.352], [6.91, 6.433, 24.454], [5.32, 4.885, 21.796], [8.02, 0.974, 24.923], [4.142, 1.472, 19.751], [4.304, 5.042, 25.546], [8.078, 6.602, 20.824], [7.309, 1.326, 17.333], [2.528, 6.26, 18.434], [5.376, 8.495, 23.725], [3.461, 3.118, 25.715], [1.243, 10.071, 22.329], [4.201, 10.13, 21.573], [4.112, 6.771, 21.946], [5.533, 6.87, 25.828], [2.714, 1.25, 24.123], [1.668, 6.568, 24.283], [0.286, 4.571, 21.752], [6.646, 10.286, 22.206], [5.993, 4.397, 26.332], [3.457, 5.107, 16.341], [2.941, 10.02, 19.915], [9.23, 7.036, 22.298], [0.142, 8.402, 21.719], [6.822, 2.911, 25.413], [6.837, 4.972, 20.424], [0.317, 1.578, 13.708], [9.566, 9.242, 16.396], [7.316, 8.164, 17.512], [3.041, 5.731, 13.774], [1.664, 8.46, 20.257], [8.884, 9.95, 18.674], [9.005, 1.297, 17.978], [4.2, 7.205, 13.153], [6.559, 4.452, 14.216], [1.68, 1.022, 20.309], [0.523, 4.449, 16.894], [1.958, 6.748, 14.959], [6.517, 3.162, 22.148], [4.741, 4.718, 13.939], [4.39, 4.841, 18.114], [5.644, 3.451, 18.222], [6.928, 8.322, 20.39], [9.161, 8.09, 17.831], [6.631, 6.635, 22.357], [0.463, 7.309, 17.038], [0.725, 2.811, 15.061], [1.734, 5.865, 16.824], [4.245, 8.22, 19.687], [2.43, 2.92, 20.212], [7.595, 5.642, 13.264], [3.371, 1.62, 11.898], [2.904, 3.509, 18.524], [5.47, 8.354, 17.991], [10.068, 5.417, 12.216], [6.676, 1.583, 20.249], [5.934, 10.136, 18.821], [9.492, 3.752, 15.066], [5.498, 1.489, 18.273], [9.673, 6.808, 14.4], [8.585, 3.342, 18.337], [10.173, 9.501, 13.693], [6.982, 2.826, 13.448], [3.086, 0.148, 16.088], [8.926, 4.401, 16.836], [4.342, 5.3, 19.948], [2.066, 1.77, 15.913]]}, "structure_after_r2SCAN": {"cell_angstrom": [10.5, 10.5, 32.0], "elements": "Si Si O O Si O Si O Si Si O O O O O O Si O O Si O O Si O O O O O Si O O O O Si O O Si Si O O Si O Si Si O O Si Si O O O O O O Si O O O O O O O Si O O Si O Si Si O O Si O O O O O O Hf O Hf O O O Hf O O O O O O O Hf O O Hf O O O Hf O Hf Hf Hf Hf O Hf O Hf Hf O Hf O O O O O Hf O O Hf Hf O O Hf Hf O O O O O O O O O Hf Hf O O O Hf O Hf Hf O O O O Nb O O Nb O Nb O O O O O Nb O O Nb O O Nb Nb O Nb O O O Nb O O O O Nb O O O O Nb Nb O O", "tags": "010100001110000111011110010011111110011000011100010101100011100111101110222111122111211111221222111121221221211221212112212121111211122211211112111111111111111111111111111111111111111111", "positions_angstrom": [[4.026, 0.804, 6.317], [10.405, 4.141, 11.388], [7.85, 9.579, 5.471], [7.997, 6.536, 9.939], [6.425, 9.243, 6.229], [7.815, 1.216, 8.685], [9.622, 6.257, 6.146], [5.628, 2.714, 8.964], [4.702, 8.185, 11.729], [2.594, 2.678, 10.873], [2.374, 5.931, 12.045], [0.784, 2.546, 5.626], [5.471, 4.987, 5.677], [0.204, 5.222, 5.446], [9.85, 6.064, 7.765], [6.192, 7.831, 11.241], [7.151, 2.497, 9.409], [1.951, 9.89, 9.68], [6.724, 6.075, 7.738], [7.124, 5.438, 9.153], [10.268, 4.426, 9.816], [3.595, 3.851, 10.393], [9.204, 6.539, 12.973], [9.876, 7.841, 5.799], [8.093, 5.905, 5.637], [10.337, 2.112, 16.624], [2.8, 4.302, 5.565], [1.184, 4.244, 7.639], [7.738, 7.906, 10.792], [7.062, 2.139, 10.981], [1.596, 6.211, 9.418], [2.142, 1.951, 9.504], [2.01, 4.297, 14.235], [4.715, 4.032, 9.261], [5.699, 5.162, 9.891], [3.598, 0.368, 7.85], [8.024, 10.09, 8.594], [2.146, 6.949, 10.76], [2.139, 9.604, 15.415], [4.524, 2.376, 6.161], [1.084, 0.961, 5.929], [5.212, 10.276, 5.845], [9.383, 9.387, 6.041], [10.102, 0.497, 12.904], [8.732, 7.789, 12.056], [4.747, 9.803, 11.909], [1.238, 4.073, 6.027], [2.177, 0.593, 8.639], [4.113, 4.438, 7.818], [4.041, 0.537, 14.17], [6.049, 7.687, 5.83], [3.599, 7.68, 10.609], [2.629, 0.649, 5.449], [8.102, 9.291, 10.007], [7.97, 2.269, 12.286], [6.734, 9.429, 7.831], [9.28, 9.691, 7.646], [1.032, 0.646, 7.517], [7.831, 3.95, 9.062], [1.314, 3.364, 11.592], [1.021, 8.055, 11.182], [10.432, 10.447, 5.348], [4.257, 4.004, 6.26], [8.532, 0.878, 12.833], [9.206, 3.205, 11.885], [1.319, 9.653, 11.152], [10.619, 0.231, 11.365], [0.467, 5.274, 8.659], [3.663, 0.278, 12.648], [4.832, 1.648, 16.655], [2.299, 9.914, 12.416], [6.55, 6.152, 6.144], [5.666, 10.274, 25.756], [8.131, 8.855, 24.413], [3.116, 10.398, 25.869], [9.268, 1.842, 19.93], [2.975, 10.579, 17.892], [0.319, 1.646, 23.821], [8.205, 3.664, 20.598], [10.639, 10.426, 25.912], [9.967, 1.851, 25.559], [9.476, 5.356, 20.431], [0.401, 8.717, 23.861], [9.511, 3.325, 22.055], [9.734, 5.189, 25.426], [2.205, 5.194, 20.629], [4.174, 3.541, 21.546], [9.729, 8.077, 19.636], [0.702, 3.434, 20.062], [0.437, 5.228, 23.758], [3.227, 7.055, 25.796], [8.155, 5.003, 24.242], [5.416, 1.927, 21.708], [0.731, 3.514, 25.705], [8.6, 6.881, 25.887], [6.887, 10.459, 24.186], [1.653, 3.24, 22.223], [5.554, 6.8, 17.712], [5.568, 5.416, 23.784], [2.92, 7.05, 20.415], [5.695, 1.799, 23.95], [5.492, 8.746, 21.619], [4.37, 8.737, 25.307], [2.06, 3.51, 24.18], [7.897, 10.63, 20.327], [2.883, 8.764, 23.893], [1.772, 10.461, 24.262], [7.237, 4.699, 15.921], [4.422, 1.551, 25.56], [0.285, 1.708, 21.58], [8.968, 6.403, 17.317], [9.792, 8.53, 25.464], [0.54, 6.941, 25.768], [1.483, 7.023, 22.026], [2.961, 5.302, 23.952], [4.837, 9.324, 16.536], [5.948, 2.241, 26.568], [0.504, 8.502, 15.062], [9.525, 10.393, 21.48], [8.818, 3.461, 26.268], [7.096, 6.829, 24.369], [5.512, 5.262, 21.724], [8.206, 1.371, 24.838], [4.303, 1.837, 19.656], [4.49, 5.438, 25.461], [8.269, 6.981, 20.752], [7.506, 1.701, 17.283], [2.762, 6.615, 18.346], [5.561, 8.887, 23.64], [3.646, 3.515, 25.63], [1.439, 10.462, 22.237], [4.393, 10.512, 21.494], [4.282, 7.147, 21.874], [5.719, 7.267, 25.743], [2.9, 1.646, 24.038], [1.854, 6.965, 24.198], [0.47, 4.957, 21.669], [6.84, 10.669, 22.112], [6.178, 4.794, 26.247], [3.675, 5.416, 16.254], [3.11, 10.39, 19.862], [9.402, 7.42, 22.23], [0.331, 8.784, 21.659], [7.008, 3.308, 25.328], [7.021, 5.358, 20.346], [0.401, 1.73, 13.665], [9.806, 9.5, 16.321], [7.521, 8.498, 17.464], [3.186, 5.881, 13.741], [1.847, 8.826, 20.188], [9.08, 10.304, 18.581], [9.196, 1.645, 17.942], [4.267, 7.381, 13.1], [6.686, 4.583, 14.185], [1.854, 1.401, 20.211], [0.68, 4.713, 16.828], [2.104, 6.939, 14.912], [6.702, 3.538, 22.066], [4.879, 4.885, 13.864], [4.607, 5.218, 18.048], [5.822, 3.807, 18.174], [7.1, 8.687, 20.285], [9.372, 8.393, 17.753], [6.806, 7.024, 22.263], [0.673, 7.551, 16.997], [0.859, 2.99, 14.989], [1.934, 6.095, 16.79], [4.439, 8.59, 19.622], [2.61, 3.292, 20.118], [7.759, 5.732, 13.234], [3.408, 1.686, 11.853], [3.06, 3.912, 18.432], [5.694, 8.714, 17.965], [10.202, 5.53, 12.184], [6.842, 1.966, 20.161], [6.122, 10.511, 18.767], [9.648, 3.969, 14.988], [5.683, 1.851, 18.2], [9.844, 6.98, 14.355], [8.779, 3.698, 18.276], [10.306, 9.637, 13.66], [7.049, 2.917, 13.462], [3.292, 0.369, 16.026], [9.117, 4.7, 16.742], [4.532, 5.664, 19.883], [2.23, 1.96, 15.805]]}, "run_times": ["melt and quench of 2 cells with the learned potential PET-MAD, 64 runs (186 atoms): 3,165 to 6,610 s each on 4 vCPUs (AMD EPYC, Intel Xeon).", "r²SCAN relaxation, 128 runs (186 atoms): 113 to 1,153 s each on 16 vCPUs (AMD EPYC, Intel Xeon).", "HSE06 single point, 4 runs (186 atoms): 591 to 1,228 s each on 16 vCPUs (AMD EPYC, Intel Xeon)."]}